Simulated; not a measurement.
{"reaction": "[GaCl2(OAc)]2 → 2 GaCl2(OAc)", "what": "Splitting the dimer of (acetato)dichlorogallium, in the gas", "ligands": {"OAc": "acetato"}, "about": "Each species is calculated as one uncharged molecule in vacuum, in its lowest form found, whatever its form in a real solid, liquid or vapour. Molecules are chosen to fill series, and some have never been made.", "series": ["Splitting the dimer of MCl2(OAc), in the gas", "Splitting the dimer of GaCl2Z, in the gas"], "method": {"program": "The DFT code, in Gaussian basis sets, with all electrons and scalar relativity (X2C).", "structures": "Shapes, conformers and spins were searched with the learned potential OrbMol-v2. The lowest few of each spin were then relaxed in PBE0-D3(BJ), which also gave the harmonic vibrations. That used x2c-TZVPPall on C and H, and the energies' basis on other atoms.", "energies": "Single points on those structures, each with a search for lower electronic states, in x2c-TZVPPall (quadruple zeta from K on) with added diffuse functions, and with no counterpoise correction. Open shells are unrestricted, and so is a singlet where that lowers it. Each species has the spin that is lowest in ωB97M-V, which is the main method. ωB97M(2) is a double hybrid.", "CCSD(T)": "On restricted Hartree–Fock orbitals, in x2c-TZVPPall, plus MP2's change on going to x2c-QZVPPall with added diffuse functions. Hf to Hg instead have cc-pwCVTZ-PP and cc-pwCVQZ-PP, with core potentials. The valence is correlated, with any shells just under it, and the rest is frozen. It isn't extrapolated to a complete basis.", "thermal_terms": "An ideal gas at 1 bar, of rigid rotors with PBE0-D3(BJ)'s unscaled harmonic vibrations. The entropy of modes under about 100 cm⁻¹ is damped by Grimme's formula. Only one conformer counts, so entropies and free energies of floppy molecules are rough. All the methods share these terms, and the spin–orbit shift.", "charges_and_bond_orders": "Intrinsic charges and spin populations come from the DFT code's own form of intrinsic atomic orbitals, and bond orders are Wiberg–Mayer indices in similar orbitals.", "spin_orbit_coupling": "Only degenerate radicals' first-order lowering is counted, from their PBE0 orbitals, or for a free atom from the DFT code's built-in PBE atom."}, "check_against_measurements": "This reaction counts as unchecked, as the check had too few cases like it. On 20 measured enthalpies of splitting dimers (halides of Li, Na, K, Al, Ga, In, Sn and Fe, and Al2Me6), ωB97M-V is off by a mean of 5 kJ/mol (3.1%), and passes the marks that were set beforehand.", "check_of_the_search": "Of 139 random reactions that were searched again, with 2.5 times the effort and other random starts, 0 of 263 species and 2 of 32 saddles came out over 4 kJ/mol lower. The largest fall in a barrier was 41 kJ/mol (13%). The reaction enthalpies moved by a mean of 0.1 kJ/mol (0.04%). That leaves out 1 whose repeat hadn't ended.", "products_less_reactants": {"enthalpy_at_298_K_kJ_per_mol": {"ωB97M-V": 110.5, "PBE0-D3(BJ)": 105.8, "r²SCAN-D4": 105.6, "ωB97M(2)": 103.3, "CCSD(T)": 106.9}, "agreement": "The 5 values agree on its sign. They span 7 kJ/mol, or 7% of ωB97M-V's.", "its_parts_kJ_per_mol": {"ωB97M-V electronic energy": 116.0, "spin–orbit shift": 0.0, "PBE0-D3(BJ) zero-point energy": -4.9, "heating to 298 K": -0.5}, "PBE0-D3(BJ)_entropy_at_298_K_J_per_mol_K": 197, "ωB97M-V_Gibbs_energy_at_1_bar_kJ_per_mol": {"298 K": 52, "500 K": 10, "700 K": -31}, "D3(BJ)_dispersion's_part_of_PBE0's_value_kJ_per_mol": 25.8}, "ceilings_on_the_rate": {"method": "A rough ceiling, as no path was searched: the equilibrium constant, times the rate at which the two products would rejoin if every collision of hard spheres 5 Å across did so, and at most kT/h. A barrier to rejoining, a change of spin or the need to line up makes the real rate lower, perhaps by powers of ten. It's the forward rate alone, in the high-pressure limit, so a small molecule at a reactor's pressure can be far slower, and a surface far faster. The rates aren't checked against measurements, and an error of 10 kJ/mol changes one 8-fold at 300 °C. The methods share their entropies, whose error can be tenfold too, and isn't in the spread.", "200 °C": {"log10_of_the_rate_per_s": {"ωB97M-V": 7.5, "PBE0-D3(BJ)": 8.1, "r²SCAN-D4": 8.1, "ωB97M(2)": 8.3, "CCSD(T)": 7.9}, "spread_across_methods_in_powers_of_ten": 0.8, "in_ωB97M-V": {"set_by": "the products' parting", "ΔH_kJ_per_mol": 108, "log10_of_the_prefactor_of_exp(−ΔH/RT)_per_s": 19.5}}, "300 °C": {"log10_of_the_rate_per_s": {"ωB97M-V": 9.7, "PBE0-D3(BJ)": 10.1, "r²SCAN-D4": 10.1, "ωB97M(2)": 10.3, "CCSD(T)": 10.0}, "spread_across_methods_in_powers_of_ten": 0.7, "in_ωB97M-V": {"set_by": "the products' parting", "ΔH_kJ_per_mol": 106, "log10_of_the_prefactor_of_exp(−ΔH/RT)_per_s": 19.4}}, "400 °C": {"log10_of_the_rate_per_s": {"ωB97M-V": 11.2, "PBE0-D3(BJ)": 11.5, "r²SCAN-D4": 11.5, "ωB97M(2)": 11.7, "CCSD(T)": 11.4}, "spread_across_methods_in_powers_of_ten": 0.6, "in_ωB97M-V": {"set_by": "the products' parting", "ΔH_kJ_per_mol": 105, "log10_of_the_prefactor_of_exp(−ΔH/RT)_per_s": 19.3}}}, "species": [{"species": "[GaCl2(OAc)]2", "name": "(acetato)dichlorogallium dimer", "formula": "C4H6Cl4Ga2O4", "spin": "singlet", "starts_relaxed": {"by the learned potential": 80, "by DFT, until clearly higher": 4}, "in_PBE0-D3(BJ)": {"bonds_to_the_centre": [{"ligand": "Cl", "count": 2, "distances_Å": {"Ga–Cl": 2.117}, "bond_order": 0.96, "relaxed_force_constant_N_per_m": 257, "ligand's_intrinsic_charge_e": -0.32}, {"ligand": "Cl", "count": 2, "distances_Å": {"Ga–Cl": 2.135}, "bond_order": 0.91, "relaxed_force_constant_N_per_m": 235, "ligand's_intrinsic_charge_e": -0.34}, {"ligand": "OAc", "count": 2, "binds": "bridging", "distances_Å": {"Ga–O": [1.895, 1.905]}, "sum_of_those_bonds'_orders": 1.01, "ligand's_intrinsic_charge_e": -0.3}], "angles_degrees": {"Cl–Ga–Cl": [121], "Cl–Ga–O": [107, 109, 111], "O–Ga–O": [100]}, "distance_between_the_centres_Å": 4.142, "bond_order_between_the_centres": 0.0, "centre's_charge_e": {"intrinsic": 0.96, "Bader": 1.82}, "dipole_moment_D": 0.02, "highest_filled_level_eV": -9.04, "orbital_gap_eV": 7.24, "zero_point_energy_kJ_per_mol": 291.4, "entropy_at_298_K_J_per_mol_K": 601, "strongest_harmonic_infrared_bands_[cm⁻¹,km/mol]": [[411, 117], [451, 175], [1445, 153], [1514, 647], [1638, 1394]], "atoms_Å": "Ga 0.000 0.000 0.000; Cl 1.071 1.822 -0.128; Cl -2.078 -0.011 0.488; O 0.333 -0.947 -1.619; C 0.272 -2.204 -1.691; C 0.746 -2.864 -2.935; O -0.189 -2.901 -0.740; H 0.936 -2.138 -3.719; H 1.670 -3.395 -2.691; H 0.016 -3.608 -3.253; Ga 0.670 -4.057 0.492; Cl -0.415 -5.871 0.622; Cl 2.749 -4.062 0.007; O 0.346 -3.107 2.111; C 0.410 -1.850 2.183; C -0.056 -1.190 3.429; O 0.866 -1.154 1.230; H -0.235 -1.916 4.217; H 0.672 -0.441 3.739; H -0.986 -0.665 3.193"}}, {"species": "GaCl2(OAc)", "name": "(acetato)dichlorogallium", "formula": "C2H3Cl2GaO2", "spin": "singlet", "starts_relaxed": {"by the learned potential": 24, "by DFT, until clearly higher": 1}, "in_PBE0-D3(BJ)": {"bonds_to_the_centre": [{"ligand": "Cl", "count": 2, "distances_Å": {"Ga–Cl": 2.111}, "bond_order": 0.98, "relaxed_force_constant_N_per_m": 261, "ligand's_intrinsic_charge_e": -0.31}, {"ligand": "OAc", "count": 1, "binds": "by 2 of its 2 possible donor atoms", "distances_Å": {"Ga–O": [1.968, 1.972]}, "sum_of_those_bonds'_orders": 0.84, "ligand's_intrinsic_charge_e": -0.38}], "angles_degrees": {"Cl–Ga–Cl": [122], "Cl–Ga–O": [114], "O–Ga–O": [67]}, "centre's_charge_e": {"intrinsic": 0.99, "Bader": 1.76}, "dipole_moment_D": 3.94, "highest_filled_level_eV": -9.13, "orbital_gap_eV": 8.04, "zero_point_energy_kJ_per_mol": 143.2, "entropy_at_298_K_J_per_mol_K": 399, "strongest_harmonic_infrared_bands_[cm⁻¹,km/mol]": [[429, 84], [463, 93], [744, 78], [1541, 290], [1573, 192]], "atoms_Å": "Ga 0.000 0.000 0.000; Cl 1.712 0.463 -1.146; Cl -1.545 1.400 0.332; O 0.367 -1.164 1.544; C -0.193 -2.115 0.914; C -0.326 -3.463 1.516; O -0.642 -1.849 -0.243; H -1.056 -3.408 2.326; H 0.626 -3.761 1.955; H -0.656 -4.185 0.776"}}], "notes_on_the_results": {"remarks": ["The dimer is bridged by 2 OAc."]}, "run_times": ["search over shapes, conformers and spins, with the learned potential OrbMol-v2, 2 runs (10 to 20 atoms): 33 to 440 s each on 4 vCPUs (AMD EPYC).", "PBE0-D3(BJ) relaxations and vibrations, in the DFT code (20 atoms): 1,058 s on 16 vCPUs (AMD EPYC).", "single points in four functionals, with PBE0's charges and bond orders, in the DFT code (20 atoms): 149 s on 16 vCPUs (AMD EPYC).", "PBE0-D3(BJ) relaxations and vibrations, in the DFT code (10 atoms): 226 s on 4 vCPUs (AMD EPYC).", "single points in four functionals, with PBE0's charges and bond orders, in the DFT code (10 atoms): 141 s on 4 vCPUs (AMD EPYC).", "CCSD(T) in a triple-zeta basis, and MP2 in a quadruple-zeta one, in the DFT code (20 atoms): 38 s on one H200.", "CCSD(T) in a triple-zeta basis, and MP2 in a quadruple-zeta one, in the DFT code (10 atoms): 78 s on 16 vCPUs (AMD EPYC)."]}